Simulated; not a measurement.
{"formula": "MgRhF5", "space_group": "C2/c", "property": "electric field gradients and quadrupole couplings", "method": {"name": "r²SCAN", "program": "dft", "known_error": "In our tests on 74 crystals, 83 quadrupole couplings of various elements lay typically 10% from the measured ones, and within 25% four times in five, though small ones can be far off."}, "notes": ["The gradients are for atoms at rest. Vzz is the tensor's principal value of largest size. A coupling is the size of eQVzz/h, for the isotope's tabulated quadrupole moment Q (Stone, IAEA, INDC(NDS)-0833, 2021). A site's number counts its element's sites in the structure's order.", "The remaining notes are on the crystal's structure and ground state.", "In our tests on compounds of Rh, Ir, Pd, Pt or Au with oxygen or a halogen, the gap in r²SCAN was typically 30 to 50% narrower than HSE06's, which may itself be too wide."], "caution": "The crystal's structure or ground state is in some doubt; see the notes after the results.", "structure": {"cell": {"a": 5.179, "b": 10.076, "c": 7.27, "beta": 108.71}, "sites": [["Mg", "4e", 0, 0.272, 0.25], ["Rh", "4a", 0, 0, 0], ["F", "4e", 0, 0.9174, 0.25], ["F", "8f", 0.1988, 0.1556, 0.1398], ["F", "8f", 0.1746, 0.3868, 0.4612]], "relaxed_in": "r²SCAN", "starting_structure": "a calculated one from the Alexandria database"}, "values": {"sites": {"Mg": {"Vzz_1e21_V_per_m2": 1.54, "asymmetry": 0.05, "Vzz_axis": "at 60° to its shortest bond (to F)", "isotope": "25Mg", "quadrupole_coupling_size_MHz": 7.4, "highest_NQR_line_MHz": 2.22}, "Rh": {"Vzz_1e21_V_per_m2": -7.01, "asymmetry": 0.69}, "F1": {"Vzz_1e21_V_per_m2": 16.2, "asymmetry": 0.64}, "F2": {"Vzz_1e21_V_per_m2": 15.1, "asymmetry": 0.29}, "F3": {"Vzz_1e21_V_per_m2": 14.3, "asymmetry": 0.13}}}, "ground_state": {"method": "r²SCAN", "program": "dft", "energy_above_hull_meV_per_atom": 117, "magnetic_order": "none"}, "notes_on_the_results": {"notes": ["The remaining notes are on the crystal's structure and ground state.", "The crystal's relaxation moved far from the starting structure.", "Another structure of this formula, one built by analogy with a form of MgCoF₅, in space group C2/c too but with its atoms arranged differently, lies 38 meV per atom below the crystal."]}, "run_times": {"this_property": ["r²SCAN single point with electric field gradients (14 atoms, 245 k-points): 7 s on 16 vCPUs (AMD EPYC)."]}}